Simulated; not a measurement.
{"material": "Pnma Co₂Si(001) on P4/nmm PbBrF(001)", "family": "metals on semiconductors and insulators", "design": {"substrate": "PbBrF", "film": "Co2Si", "fit": 1}, "method": "One abrupt interface between two stoichiometric slabs in vacuum, at 0 K, with the film strained to the substrate. Indices are on the axes of each space group's standard setting. Each crystal was relaxed beforehand in r²SCAN+rVV10 in VASP. The learned potential PET-MAD ranked its faces and endings, and with D3 chose the arrangement, and but for magnetic metals and some other magnets set the film's thinning and inner displacements and each slab's far face, which DFT holds as they are. r²SCAN+rVV10 in our DFT code (PAW, 480 eV, dipole correction) relaxed up to 6 Å on each side of the interface, and the same atoms of each slab alone, for up to three pairs of endings. The values are those of the pair with the highest work of separation less the cost of its two cuts, which is the potential's less what the bare slabs gain in DFT. Band edges are those of the unstrained bulk crystals in HSE06, plus any spin–orbit shift from r²SCAN in VASP, lined up by the atoms' potentials in each slab's middle, and followed to the interface along any field there.", "check_against_measurements": {"summary": "The barriers were compared with published measurements on 249 pairs, whatever face was measured and with a pair's two barriers related by its measured gap, and were 0.45 eV off for electrons and 0.53 for holes (root mean square), with the largest misses on wide gaps. Their differences between two substrates under one metal beat predicting none, though for electrons only narrowly without the gaps of over 5 eV, but those between two metals on one substrate didn't: they were 0.44 eV off against 0.38, though 70% of those measured at 0.2 eV or more had the right sign. The works were compared with those of 62 pairs, mostly from liquid drops on ceramics or glass and then raised by 28% (the median by which the solid metals' calculated surface energies exceed their liquids' measured surface tensions), and were 0.76 J/m² too high on average, most of all on nitrides, SiC and diamond, and their differences were worse than predicting none (1.04 against 0.54 J/m²). The dipole is unchecked. Where two metals' barriers were calculated to differ by 0.65 eV or more, the measured difference was typically a third of that, so a ranking of metals is the calculation's, and may not hold in real contacts. The 25 electron barriers that were calculated at 0.6 eV or less, with 1.5 eV or more for holes, were 0.5 eV too low on average. About a fifth of the library was added after this comparison: most of its magnets, ordered alloys and semimetals, every crystal of over 24 atoms, and those with Pr, Nd or a noble gas. Eleven electron barriers with those metals, seven of them Cr's, were then 0.77 eV off, or 0.43 without Cr on BN, which was 2.2 eV too low. Three more were stopped unfinished.", "properties": {"electron barrier": {"bar": "missed, with an error in a change of substrate of 0.63 eV, against a bar of 0.40 and 1.31 for predicting no change", "least_change_taken_as_resolved": "0.65 eV"}, "hole barrier": {"bar": "missed, with an error in a change of substrate of 0.80 eV, against a bar of 0.40 and 1.71 for predicting no change", "least_change_taken_as_resolved": "0.8 eV"}}, "failed": {"a barrier's change between two metals on one substrate": "an error of 0.44 eV, against a bar of 0.40 and 0.38 for predicting no change", "work of separation": "an error in a change of 1.04 J/m², against a bar of 0.45 and 0.54 for predicting no change"}}, "warnings": ["Co₂Si is taken to have no magnetic order, and so has no spin here, whether or not r²SCAN would give it a moment.", "Nothing tests how far the two crystals would react in time, or whether this interface could be grown. Other faces, endings or oxygen contents can give very different values."], "caution": "Some of these results are doubtful; see the notes after them.", "substrate": {"formula": "PbBrF", "space_group": "P4/nmm", "lattice_lengths_A": [4.174, 4.174, 7.55], "face": "(001)", "cells_in_the_ending": 1, "outer_planes_before_relaxing": "Br, Pb at 1.2 Å, F₂ at 2.6 Å", "on_the_relaxed_bare_face": "each element's outermost atom lies at a depth of 0.0 Å for Br, 1.3 Å for Pb and 2.7 Å for F", "r2scan_rvv10_gap_without_spin_orbit_coupling_eV": 2.93, "spin_orbit_coupling_included": true, "bare_ionisation_energy_eV": 7.61}, "film": {"formula": "Co2Si", "space_group": "Pnma", "lattice_lengths_A": [4.798, 3.659, 6.982], "face": "(001)", "cells_in_the_ending": 1, "outer_planes_before_relaxing": "CoSi, Co at 1.1 Å, Co at 1.5 Å, CoSi at 2.4 Å", "on_the_relaxed_bare_face": "each element's outermost atom lies at a depth of 0.0 Å for Co and 0.2 Å for Si", "note": "The lattice lengths are the unstrained crystal's, and the bare levels the strained film's.", "bare_work_function_eV": 4.67}, "fit": "6 cells of Co₂Si(001) on 6 of PbBrF(001), with [1-10] along [110], in 104.5 Å² and 252 atoms; the film is strained by +3.6% and −4.2% in the plane and +0.9% along its normal", "values": {"hole_barrier_eV": 2.63, "work_of_separation_J_per_m2": 0.65, "shortest_distance_across_A": 2.39, "interface_dipole_eV": -0.3}, "standard_errors": {}, "definitions": {"hole_barrier_eV": "The Fermi level less the substrate's valence edge.", "work_of_separation_J_per_m2": "The energy to part the interface into two relaxed slabs, with the film still strained.", "shortest_distance_across_A": "The shortest distance between an atom of the substrate and one of the film.", "interface_dipole_eV": "How far joining raises the film's levels against the substrate's, from where a common vacuum level puts them."}, "search": ["the learned potential PET-MAD, with D3's dispersion, relaxed 32 placings, and has a work of separation of 0.65 J/m² for this one", "PbBrF ends, before relaxing and in one cell of its face, in Br, Pb at 1.2 Å, F₂ at 2.6 Å", "Co₂Si ends, before relaxing and in one cell of its face, in CoSi, Co at 1.1 Å, Co at 1.5 Å, CoSi at 2.4 Å"], "bonding": "shortest distance across 2.39 Å (Co–Br, the film's atom first); contacts within 1.17 times their covalent radii and 0.7 Å of both atoms' shortest: Co–Br 6.7 per nm² at 2.39–2.69 Å, Co–Pb 3.8 per nm² at 2.51–3.07 Å", "structure": {"cell_A": [[4.174, 4.174, 0.0], [-12.523, 12.523, 0.0], [0.0, 0.0, 50.4]], "symbols": "Br Pb F F Pb Br Br Pb F F Pb Br Br Pb F F Pb Br Br Pb F F Pb Br Br Pb F F Pb Br Br Pb F F Pb Br Br Pb F F Pb Br Br Pb F F Pb Br Br Pb F F Pb Br Br Pb F F Pb Br Br Pb F F Pb Br Br Pb F F Pb Br Br Pb F F Pb Br Br Pb F F Pb Br Br Pb F F Pb Br Br Pb F F Pb Br Br Pb F F Pb Br Br Pb F F Pb Br Co Si Co Co Si Co Co Si Co Co Si Co Co Si Co Co Si Co Co Si Co Co Si Co Co Si Co Co Si Co Co Si Co Co Si Co Co Si Co Co Si Co Co Si Co Co Si Co Co Si Co Co Si Co Co Si Co Co Si Co Co Si Co Co Si Co Co Si Co Co Si Co Co Si Co Co Si Co Co Si Co Co Si Co Co Si Co Co Si Co Co Si Co Co Si Co Co Si Co Co Si Co Co Si Co Co Si Co Co Si Co Co Si Co Co Si Co Co Si Co Co Si Co Co Si Co Co Si Co Co Si Co Co Si Co Co Si Co Co Si Co Co Si Co", "substrate_atoms": 108, "positions_from_the_learned_potential_A": [[-6.26, 8.35, 7.26], [-8.35, 10.43, 8.54], [-8.35, 8.35, 10.0], [-6.26, 10.44, 10.0], [-6.26, 8.35, 11.46], [-8.35, 10.44, 12.67], [-6.26, 8.35, 14.93], [-8.35, 10.44, 16.12], [-8.35, 8.35, 17.57], [-6.26, 10.44, 17.57], [-6.26, 8.35, 19.02], [-8.35, 10.44, 20.22], [-6.26, 8.35, 22.48], [-8.32, 10.44, 23.81], [-8.22, 8.29, 24.97], [-6.27, 10.3, 25.06], [-6.4, 8.39, 26.5], [-8.74, 10.09, 27.48], [-6.26, 12.53, 7.26], [-8.35, 14.6, 8.54], [-8.35, 12.53, 10.0], [-10.43, 10.44, 10.0], [-6.26, 12.52, 11.46], [-8.35, 14.61, 12.67], [-6.26, 12.52, 14.93], [-8.35, 14.61, 16.12], [-8.35, 12.52, 17.57], [-10.44, 10.44, 17.57], [-6.26, 12.52, 19.02], [-8.35, 14.61, 20.22], [-6.26, 12.52, 22.48], [-8.22, 14.54, 23.63], [-8.34, 12.61, 25.06], [-10.54, 10.79, 25.09], [-6.65, 12.06, 28.71], [-7.89, 15.49, 28.47], [-2.08, 4.18, 7.26], [-4.18, 6.26, 8.54], [-4.17, 4.18, 10.0], [-2.08, 6.26, 10.0], [-2.09, 4.18, 11.46], [-4.17, 6.26, 12.67], [-2.09, 4.17, 14.93], [-4.17, 6.26, 16.12], [-4.17, 4.17, 17.57], [-2.09, 6.26, 17.57], [-2.09, 4.17, 19.02], [-4.17, 6.26, 20.22], [-2.09, 4.17, 22.48], [-4.29, 6.3, 23.57], [-0.01, 8.25, 25.22], [-2.1, 6.1, 25.2], [-2.17, 4.19, 26.58], [-4.6, 6.21, 28.04], [-2.08, 8.35, 7.26], [-4.18, 10.43, 8.54], [-4.17, 8.35, 10.0], [-6.26, 6.26, 10.0], [-2.09, 8.35, 11.46], [-4.17, 10.44, 12.67], [-2.09, 8.35, 14.93], [-4.17, 10.44, 16.12], [-4.17, 8.35, 17.57], [-6.26, 6.26, 17.57], [-2.09, 8.35, 19.02], [-4.17, 10.44, 20.22], [-2.09, 8.35, 22.48], [-4.29, 10.48, 23.7], [-4.18, 8.21, 25.11], [-2.04, 10.3, 25.11], [-2.2, 8.36, 26.54], [-4.14, 10.29, 27.56], [-10.43, 12.53, 7.26], [-0.0, 2.08, 8.54], [0.0, 0.0, 10.0], [-10.43, 14.61, 10.0], [-10.44, 12.52, 11.46], [-0.0, 2.09, 12.67], [-10.44, 12.52, 14.93], [-0.0, 2.09, 16.12], [0.0, 0.0, 17.57], [2.09, 2.09, 17.57], [-10.44, 12.52, 19.02], [-0.0, 2.09, 20.22], [-10.44, 12.52, 22.48], [0.06, 2.05, 23.65], [0.03, 0.25, 25.36], [2.15, 2.31, 25.24], [-10.18, 12.56, 26.5], [0.11, 2.37, 28.35], [2.09, 4.18, 7.26], [-0.0, 6.26, 8.54], [0.0, 4.18, 10.0], [-2.08, 2.09, 10.0], [2.09, 4.18, 11.46], [-0.0, 6.26, 12.67], [2.09, 4.17, 14.93], [-0.0, 6.26, 16.12], [-0.0, 4.17, 17.57], [-2.09, 2.09, 17.57], [2.09, 4.17, 19.02], [-0.0, 6.26, 20.22], [2.09, 4.17, 22.48], [-0.06, 6.28, 23.62], [-0.03, 4.17, 25.37], [2.04, 6.27, 25.28], [2.12, 4.24, 26.6], [-0.33, 6.06, 28.33], [-7.89, 8.37, 43.14], [-5.55, 8.69, 42.97], [-9.5, 9.93, 42.18], [-7.04, 10.27, 41.84], [-7.84, 8.36, 40.93], [-5.32, 8.73, 40.66], [-8.89, 9.98, 39.8], [-6.31, 10.36, 39.51], [-7.11, 8.44, 38.7], [-4.68, 8.79, 38.27], [-8.72, 10.01, 37.5], [-6.44, 10.32, 37.2], [-7.76, 8.39, 36.29], [-5.47, 8.69, 35.99], [-9.52, 9.93, 35.22], [-7.09, 10.27, 34.8], [-7.88, 8.34, 33.99], [-5.31, 8.73, 33.69], [-8.85, 9.98, 32.82], [-6.4, 10.37, 32.6], [-7.09, 8.39, 31.67], [-4.61, 8.73, 31.34], [-8.51, 10.01, 30.57], [-6.14, 10.21, 30.42], [-8.58, 11.85, 43.14], [-6.24, 12.17, 42.97], [-10.19, 13.41, 42.18], [-7.73, 13.75, 41.84], [-8.53, 11.84, 40.93], [-6.02, 12.21, 40.66], [-9.58, 13.45, 39.8], [-7.01, 13.84, 39.51], [-7.81, 11.92, 38.7], [-5.37, 12.27, 38.27], [-9.42, 13.49, 37.5], [-7.13, 13.8, 37.2], [-8.45, 11.86, 36.29], [-6.16, 12.17, 35.99], [-10.21, 13.4, 35.22], [-7.77, 13.75, 34.78], [-8.58, 11.83, 33.98], [-6.0, 12.23, 33.68], [-9.56, 13.47, 32.82], [-7.01, 13.84, 32.49], [-7.83, 11.95, 31.58], [-5.37, 12.32, 31.23], [-9.49, 13.49, 30.55], [-7.31, 13.97, 30.22], [-1.63, 2.11, 43.14], [0.71, 2.43, 42.97], [-3.24, 3.67, 42.18], [-0.78, 4.01, 41.84], [-1.58, 2.1, 40.93], [0.94, 2.47, 40.66], [-2.63, 3.71, 39.8], [-0.05, 4.1, 39.51], [-0.85, 2.18, 38.7], [1.58, 2.53, 38.27], [-2.46, 3.75, 37.5], [-0.17, 4.06, 37.2], [-1.49, 2.12, 36.29], [0.8, 2.43, 35.99], [-3.24, 3.66, 35.22], [-0.81, 4.0, 34.79], [-1.62, 2.09, 33.99], [0.93, 2.47, 33.7], [-2.59, 3.71, 32.83], [-0.05, 4.09, 32.48], [-0.88, 2.19, 31.65], [1.54, 2.52, 31.32], [-2.41, 3.78, 30.56], [-0.12, 4.1, 30.13], [-9.28, 15.33, 43.14], [-11.11, 11.47, 42.97], [1.63, 4.37, 42.18], [-0.08, 0.53, 41.84], [-9.23, 15.31, 40.93], [-10.89, 11.52, 40.66], [2.24, 4.41, 39.8], [-11.88, 13.14, 39.51], [-8.5, 15.4, 38.7], [-10.24, 11.57, 38.27], [2.41, 4.45, 37.5], [0.52, 0.58, 37.2], [-9.15, 15.34, 36.29], [-11.03, 11.48, 35.99], [1.62, 4.36, 35.23], [-0.12, 0.53, 34.78], [-9.29, 15.31, 34.0], [-10.88, 11.52, 33.69], [2.24, 4.42, 32.84], [-11.86, 13.15, 32.47], [-8.57, 15.44, 31.72], [-10.25, 11.53, 31.31], [2.41, 4.46, 30.59], [0.51, 0.6, 30.14], [-2.32, 5.59, 43.14], [0.02, 5.91, 42.97], [-3.93, 7.15, 42.18], [-1.47, 7.49, 41.84], [-2.27, 5.57, 40.93], [0.25, 5.95, 40.66], [-3.32, 7.19, 39.8], [-0.75, 7.58, 39.51], [-1.54, 5.66, 38.7], [0.89, 6.0, 38.27], [-3.16, 7.23, 37.5], [-0.87, 7.54, 37.2], [-2.19, 5.6, 36.29], [0.1, 5.91, 35.99], [-3.94, 7.14, 35.23], [-1.51, 7.49, 34.79], [-2.29, 5.55, 34.0], [0.25, 5.94, 33.7], [-3.25, 7.18, 32.85], [-0.74, 7.57, 32.52], [-1.54, 5.64, 31.66], [0.88, 6.0, 31.33], [-3.01, 7.25, 30.6], [-0.73, 7.56, 30.23], [-3.02, 9.07, 43.14], [-4.85, 5.21, 42.97], [-4.63, 10.63, 42.18], [-6.34, 6.79, 41.84], [-2.97, 9.05, 40.93], [-4.62, 5.26, 40.66], [-4.02, 10.67, 39.8], [-5.62, 6.88, 39.51], [-2.24, 9.14, 38.7], [-3.98, 5.31, 38.27], [-3.85, 10.71, 37.5], [-5.74, 6.85, 37.2], [-2.89, 9.08, 36.29], [-4.77, 5.21, 35.99], [-4.64, 10.62, 35.22], [-6.38, 6.79, 34.79], [-3.02, 9.05, 33.98], [-4.59, 5.25, 33.7], [-4.03, 10.67, 32.82], [-5.58, 6.86, 32.55], [-2.23, 9.14, 31.65], [-3.96, 5.3, 31.33], [-3.72, 10.71, 30.55], [-5.57, 6.86, 30.26]], "relaxed_positions_A": [[-6.26, 8.35, 7.26], [-8.35, 10.43, 8.54], [-8.35, 8.35, 10.0], [-6.26, 10.44, 10.0], [-6.26, 8.35, 11.46], [-8.35, 10.44, 12.67], [-6.26, 8.35, 14.93], [-8.35, 10.44, 16.12], [-8.35, 8.35, 17.57], [-6.26, 10.44, 17.57], [-6.26, 8.35, 19.02], [-8.35, 10.44, 20.22], [-6.26, 8.35, 22.48], [-8.34, 10.44, 23.91], [-8.21, 8.25, 24.97], [-6.27, 10.26, 25.06], [-6.4, 8.32, 26.5], [-8.68, 10.14, 27.35], [-6.26, 12.53, 7.26], [-8.35, 14.6, 8.54], [-8.35, 12.53, 10.0], [-10.43, 10.44, 10.0], [-6.26, 12.52, 11.46], [-8.35, 14.61, 12.67], [-6.26, 12.52, 14.93], [-8.35, 14.61, 16.12], [-8.35, 12.52, 17.57], [-10.44, 10.44, 17.57], [-6.26, 12.52, 19.02], [-8.35, 14.61, 20.22], [-6.26, 12.52, 22.48], [-8.22, 14.55, 23.64], [-8.35, 12.65, 25.06], [-10.6, 10.82, 25.11], [-6.61, 12.09, 28.75], [-7.9, 15.51, 28.46], [-2.08, 4.18, 7.26], [-4.18, 6.26, 8.54], [-4.17, 4.18, 10.0], [-2.08, 6.26, 10.0], [-2.09, 4.18, 11.46], [-4.17, 6.26, 12.67], [-2.09, 4.17, 14.93], [-4.17, 6.26, 16.12], [-4.17, 4.17, 17.57], [-2.09, 6.26, 17.57], [-2.09, 4.17, 19.02], [-4.17, 6.26, 20.22], [-2.09, 4.17, 22.48], [-4.3, 6.27, 23.57], [-0.05, 8.22, 25.21], [-2.13, 6.06, 25.16], [-2.2, 4.16, 26.55], [-4.7, 5.99, 28.07], [-2.08, 8.35, 7.26], [-4.18, 10.43, 8.54], [-4.17, 8.35, 10.0], [-6.26, 6.26, 10.0], [-2.09, 8.35, 11.46], [-4.17, 10.44, 12.67], [-2.09, 8.35, 14.93], [-4.17, 10.44, 16.12], [-4.17, 8.35, 17.57], [-6.26, 6.26, 17.57], [-2.09, 8.35, 19.02], [-4.17, 10.44, 20.22], [-2.09, 8.35, 22.48], [-4.3, 10.46, 23.71], [-4.25, 8.16, 25.08], [-2.05, 10.26, 25.09], [-2.24, 8.3, 26.49], [-4.18, 10.25, 27.48], [-10.43, 12.53, 7.26], [-0.0, 2.08, 8.54], [0.0, 0.0, 10.0], [-10.43, 14.61, 10.0], [-10.44, 12.52, 11.46], [0.0, 2.09, 12.67], [-10.44, 12.52, 14.93], [0.0, 2.09, 16.12], [0.0, 0.0, 17.57], [2.09, 2.09, 17.57], [-10.44, 12.52, 19.02], [0.0, 2.09, 20.22], [-10.44, 12.52, 22.48], [0.07, 2.06, 23.68], [0.03, 0.28, 25.38], [2.15, 2.32, 25.23], [-10.19, 12.61, 26.52], [0.08, 2.37, 28.3], [2.09, 4.18, 7.26], [-0.0, 6.26, 8.54], [0.0, 4.18, 10.0], [-2.08, 2.09, 10.0], [2.09, 4.18, 11.46], [0.0, 6.26, 12.67], [2.09, 4.17, 14.93], [0.0, 6.26, 16.12], [0.0, 4.17, 17.57], [-2.09, 2.09, 17.57], [2.09, 4.17, 19.02], [0.0, 6.26, 20.22], [2.09, 4.17, 22.48], [-0.06, 6.25, 23.63], [-0.04, 4.17, 25.34], [2.03, 6.26, 25.24], [2.11, 4.26, 26.59], [-0.35, 6.06, 28.29], [-7.84, 8.4, 43.18], [-5.5, 8.72, 43.01], [-9.46, 9.96, 42.22], [-7.0, 10.3, 41.88], [-7.8, 8.38, 40.96], [-5.28, 8.76, 40.7], [-8.85, 10.0, 39.84], [-6.27, 10.39, 39.54], [-7.07, 8.47, 38.73], [-4.64, 8.81, 38.31], [-8.68, 10.04, 37.54], [-6.39, 10.35, 37.24], [-7.71, 8.41, 36.33], [-5.42, 8.72, 36.03], [-9.45, 9.95, 35.25], [-7.02, 10.3, 34.81], [-7.83, 8.37, 34.01], [-5.27, 8.75, 33.73], [-8.81, 10.01, 32.83], [-6.33, 10.39, 32.56], [-7.11, 8.41, 31.67], [-4.61, 8.77, 31.4], [-8.53, 10.02, 30.56], [-6.18, 10.2, 30.37], [-8.54, 11.88, 43.18], [-6.2, 12.2, 43.01], [-10.15, 13.44, 42.22], [-7.69, 13.77, 41.88], [-8.49, 11.86, 40.96], [-5.97, 12.24, 40.7], [-9.54, 13.48, 39.84], [-6.96, 13.87, 39.54], [-7.76, 11.95, 38.73], [-5.33, 12.29, 38.31], [-9.38, 13.52, 37.54], [-7.09, 13.83, 37.24], [-8.41, 11.89, 36.33], [-6.12, 12.2, 36.03], [-10.15, 13.42, 35.24], [-7.71, 13.77, 34.8], [-8.54, 11.86, 34.0], [-5.95, 12.25, 33.72], [-9.51, 13.49, 32.83], [-6.97, 13.86, 32.48], [-7.84, 11.96, 31.56], [-5.36, 12.34, 31.28], [-9.47, 13.52, 30.53], [-7.28, 14.01, 30.21], [-1.58, 2.14, 43.18], [0.76, 2.46, 43.01], [-3.19, 3.7, 42.22], [-0.73, 4.03, 41.88], [-1.54, 2.12, 40.96], [0.98, 2.5, 40.7], [-2.58, 3.74, 39.84], [-0.01, 4.13, 39.54], [-0.81, 2.21, 38.73], [1.63, 2.55, 38.31], [-2.42, 3.78, 37.54], [-0.13, 4.09, 37.24], [-1.45, 2.15, 36.33], [0.84, 2.46, 36.03], [-3.18, 3.68, 35.25], [-0.74, 4.02, 34.81], [-1.57, 2.11, 34.02], [0.97, 2.5, 33.72], [-2.55, 3.74, 32.84], [-0.02, 4.13, 32.47], [-0.87, 2.21, 31.65], [1.58, 2.55, 31.35], [-2.4, 3.81, 30.55], [-0.1, 4.12, 30.14], [-9.24, 15.36, 43.18], [-11.07, 11.5, 43.01], [1.68, 4.39, 42.22], [-0.04, 0.56, 41.88], [-9.19, 15.34, 40.96], [-10.84, 11.54, 40.7], [2.29, 4.44, 39.84], [-11.83, 13.17, 39.54], [-8.46, 15.42, 38.73], [-10.2, 11.6, 38.31], [2.45, 4.47, 37.54], [0.56, 0.61, 37.24], [-9.1, 15.37, 36.33], [-10.99, 11.5, 36.03], [1.68, 4.38, 35.25], [-0.05, 0.55, 34.8], [-9.25, 15.33, 34.02], [-10.84, 11.54, 33.72], [2.27, 4.45, 32.84], [-11.82, 13.17, 32.47], [-8.56, 15.47, 31.72], [-10.23, 11.57, 31.34], [2.42, 4.49, 30.57], [0.54, 0.62, 30.15], [-2.28, 5.62, 43.18], [0.06, 5.94, 43.01], [-3.89, 7.18, 42.22], [-1.43, 7.51, 41.88], [-2.23, 5.6, 40.96], [0.29, 5.98, 40.7], [-3.28, 7.22, 39.84], [-0.7, 7.61, 39.54], [-1.5, 5.68, 38.73], [0.93, 6.03, 38.31], [-3.11, 7.26, 37.54], [-0.83, 7.57, 37.24], [-2.15, 5.63, 36.33], [0.14, 5.94, 36.03], [-3.88, 7.17, 35.25], [-1.44, 7.51, 34.81], [-2.24, 5.58, 34.02], [0.3, 5.97, 33.73], [-3.21, 7.2, 32.86], [-0.71, 7.6, 32.5], [-1.55, 5.68, 31.64], [0.9, 6.04, 31.35], [-3.05, 7.29, 30.57], [-0.75, 7.6, 30.21], [-2.97, 9.09, 43.18], [-4.81, 5.24, 43.01], [-4.59, 10.66, 42.22], [-6.3, 6.82, 41.88], [-2.93, 9.08, 40.96], [-4.58, 5.28, 40.7], [-3.98, 10.7, 39.84], [-5.57, 6.91, 39.54], [-2.2, 9.16, 38.73], [-3.94, 5.33, 38.31], [-3.81, 10.74, 37.54], [-5.7, 6.87, 37.24], [-2.84, 9.11, 36.33], [-4.73, 5.24, 36.03], [-4.58, 10.64, 35.25], [-6.31, 6.8, 34.81], [-2.97, 9.07, 34.0], [-4.54, 5.27, 33.74], [-4.0, 10.69, 32.84], [-5.54, 6.88, 32.53], [-2.24, 9.17, 31.63], [-3.94, 5.33, 31.38], [-3.75, 10.73, 30.54], [-5.59, 6.94, 30.25]], "largest_force_eV_per_A": 0.069}, "notes_on_the_results": {"known_limit": "Against measurements of liquid metals on crystals with a gap, this method's works of separation did worse than predicting no change. They are those of ideal, clean faces, and can be many times the measured ones, above all on diamond, SiC and nitrides. ", "warnings": ["The joined cell has rearranged, moving an atom of Pb in PbBrF by 2.2 Å, and another search could end elsewhere.", "The crystals have begun to react or mix, and the values include that. These atoms have lost at least half of their shortest bonds to their own crystal, and are bonded to the other: 1 Pb of PbBrF (from F to Co).", "Co₂Si relaxed to a volume 6% under that of the measured structure from which it started."]}, "run_times": ["structure search with the learned potential PET-MAD and D3 (252 atoms): 976 s on 16 vCPUs (AMD EPYC).", "r²SCAN+rVV10 potentials and edges of a bulk crystal in our DFT code (6 atoms): 6 s on 16 vCPUs (AMD EPYC).", "HSE06 band edges of a bulk crystal in our DFT code (6 atoms): 7 s on 16 vCPUs (AMD EPYC).", "r²SCAN+rVV10 relaxation of a slab in our DFT code (252 atoms): 902 s on 60 vCPUs (AMD EPYC).", "r²SCAN+rVV10 single point of a slab in our DFT code (252 atoms): 595 s on 60 vCPUs (Intel Xeon).", "r²SCAN+rVV10 relaxation of a slab in our DFT code, 2 runs (108 to 144 atoms): 166 to 849 s each on 16 vCPUs (AMD EPYC).", "r²SCAN+rVV10 single point of a slab in our DFT code, 2 runs (108 to 144 atoms): 148 to 229 s each on 16 vCPUs (AMD EPYC, Intel Xeon)."]}